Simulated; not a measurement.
{"formula": "GeSb4Te7", "space_group": "P-3m1", "property": "effective masses", "method": {"name": "r²SCAN+rVV10 without spin–orbit coupling or phonons, as the bare bands' conductivity masses, averaged over each edge's carriers at 300 K", "program": "The DFT code and BoltzTraP2 26.3.1", "known_error": "Our tests don't cover masses that fail their checks, or that are from a gap under 0.1 eV."}, "notes": ["The remaining notes are on the crystal's structure and ground state.", "Without spin–orbit coupling, a narrow gap in r²SCAN+rVV10 of a compound of Sb, Te, Hg or Tl can be too wide as well as too narrow.", "With spin–orbit coupling a gap in r²SCAN+rVV10 is usually too narrow, so it needn't be nearer the real one than the gap without."], "caution": "Some of these results are doubtful; see the notes after them.", "values": {"electron_mass_mₑ": null, "hole_mass_mₑ": null}, "structure": {"cell": {"a": 4.269, "c": 24.073}, "sites": [["Ge", "1a", 0, 0, 0], ["Sb", "2d", "1/3", "2/3", 0.1527], ["Sb", "2d", "1/3", "2/3", 0.4176], ["Te", "1b", 0, 0, 0.5], ["Te", "2c", 0, 0, 0.2233], ["Te", "2d", "1/3", "2/3", 0.6532], ["Te", "2d", "1/3", "2/3", 0.9306]], "relaxed_in": "r²SCAN+rVV10", "starting_structure": "a calculated one from the Materials Project"}, "ground_state": {"method": "r²SCAN+rVV10", "program": "dft", "energy_above_hull_meV_per_atom": 2, "magnetic_order": "none"}, "notes_on_the_results": {"notes": ["Carrier masses, by BoltzTraP2 on the DFT code's bands in r²SCAN+rVV10 without spin–orbit coupling, whose gap is 0.31 eV. They are averaged over the carriers in all of a band edge's valleys at 300 K, with one relaxation time. Below, k is in the reciprocal axes of the conventional cell. The figures in these notes are only a guide, and aren't given as values.", "Electrons, whose edge lies at a point near k = (0.07, 0, 0.23): 0.17 mₑ in the ab plane and 0.62 along c, with a harmonic mean of 0.23. Their density-of-states mass, with all bands and valleys, is 1.08 mₑ. At the edge's own wavevector, the next band lies 0.14 eV higher. Among the states within 0.1 eV of the edge, that vertical distance falls to zero.", "Holes, whose edge lies at A: 0.075 mₑ in the ab plane and 0.63 along c, with a harmonic mean of 0.11. Their density-of-states mass, with all bands and valleys, is 0.12 mₑ. At the edge's own wavevector, the next band lies 0.40 eV lower. Among the states within 0.1 eV of the edge, that vertical distance falls to about 0.20 eV.", "These masses aren't settled, since they fail our usual checks: the electrons' interpolated slopes are too far from the calculated ones."]}, "run_times": {"this_property": ["r²SCAN+rVV10 single point with band energies, 6 runs (12 atoms, 144 k-points): from 11 s (bands at 28 k-points) to 59 s (bands at 320 k-points) on 16 vCPUs (AMD EPYC), summing to 3.3 min.", "r²SCAN+rVV10 single point with band energies (12 atoms, 144 k-points, bands at 1 k-point): 49 s on 4 vCPUs (Intel Xeon).", "BoltzTraP2, band interpolation and Boltzmann transport (12 atoms, 8 bands, 654 irreducible k-points): 27 s on 4 vCPUs (Intel Xeon).", "Together these used 57 vCPU-minutes."]}}